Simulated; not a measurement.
{"formula": "Y2Au4CdIn", "space_group": "P4/mmm", "property": "Mössbauer parameters", "of": {"nucleus": "197Au"}, "method": {"name": "r²SCAN", "program": "dft", "known_error": "Those of linear gold(I) were 11 to 38% too small, and those of square-planar gold(III) up to 1.9 mm/s off, most of all where the measured one is near zero."}, "notes": ["Spin–orbit coupling is left out, which can move the gradients at and beside Au and In. In our tests it moved some heavy elements' by next to nothing, and Bi's in Bi₂Se₃ by over half.", "Where the asymmetry is near 1, the signs and Vzz's axis say little.", "The line was fitted to shifts from −1.47 to +2.45 mm/s, so one outside that range may be further off."], "values": {"sites": {"Au": {"isomer_shift_mm_per_s": null, "quadrupole_splitting_mm_per_s": 0.19, "Vzz_1e21_V_per_m2": 1.6, "asymmetry": 0.84, "Vzz_axis": "at right angles to c"}}}, "structure": {"cell": {"a": 4.907, "c": 6.935}, "sites": [["Y", "1a", 0, 0, 0], ["Y", "1d", 0.5, 0.5, 0.5], ["Au", "4i", 0, 0.5, 0.2514], ["Cd", "1b", 0, 0, 0.5], ["In", "1c", 0.5, 0.5, 0]], "relaxed_in": "r²SCAN", "starting_structure": "a calculated one from the Open Quantum Materials Database"}, "ground_state": {"method": "r²SCAN", "program": "dft", "energy_above_hull_meV_per_atom": 2, "magnetic_order": "none"}, "notes_on_the_results": {"notes": ["The parameters are for atoms at rest. Velocities are for the γ ray of 77.3 keV. The splitting has the sign of eQVzz, for the ground level's tabulated quadrupole moment Q of +547 mb (Stone, IAEA, INDC(NDS)-0833, 2021).", "At Au the isomer shift comes out as +4.97 mm/s.", "At Au, a coarser mesh of k-points changes the quadrupole splitting by 0.01 mm/s.", "By Löwdin's projections in the DFT code, Au's d orbitals hold 9.67 electrons, and dxy + dx²−y² − (dxz + dyz)/2 − dz² is −0.01, with z along the axis of Vzz. These counts move charge from anions to cations, so they compare only between sites with like neighbours, and to about 0.03 electron. A positive imbalance makes Vzz more positive, but uneven p orbitals, which aren't counted, often outweigh it.", "The isomer shift is against a source in Pt, from the density at the nucleus by a straight line that is fitted to the measured shifts of 12 sites. It misses those by nearly a fifth of their range, so the shift isn't given as a value."]}, "run_times": {"this_property": ["r²SCAN single point with electric field gradients (8 atoms, 2,304 k-points): 2.0 min on 4 vCPUs (Intel Xeon).", "r²SCAN single point with electric field gradients on a coarser k-mesh as a check (8 atoms, 1,134 k-points): 31 s on 4 vCPUs (Intel Xeon).", "r²SCAN single point (8 atoms, 490 k-points): 30 s on 4 vCPUs (Intel Xeon).", "Together these used 12 vCPU-minutes."]}}